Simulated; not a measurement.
{"formula": "Li2TeO3", "space_group": "C2/c", "property": "Seebeck coefficient against doping and temperature", "of": {"carriers": "electrons"}, "method": {"name": "Boltzmann equation at a constant relaxation time, on HSE06's bands with spin–orbit coupling, as our own script fitted them to its levels and r²SCAN's", "program": "The DFT code and BoltzTraP2 26.3.1", "known_error": "In our only tests with gaps over 1 eV in r²SCAN, on three oxides and TiCoSb, whose gaps reach 2.2 eV, it fell short of all 14 measured coefficients, typically by a third. Our checks add no k-points between the lines that a note describes, so a value can occasionally be off by several times what they show, above all where many bands cross near an edge, as in a supercell."}, "notes": ["Each mass is that of one parabolic band with as many electrons and the same conductivity or Seebeck coefficient.", "While one sign of carrier conducts, the coefficient depends on how the relaxation time changes with energy, and not on its length. The second set of values has scattering in proportion to the density of states, which in doped crystals missed measurements by more, nearly always falling short, and sometimes had the wrong sign.", "The highest power factor is sought among the dopings of 10¹⁷ to 10²¹ per cm³ that give the coefficient the carriers' own sign, and leave the Fermi level within 0.5 eV of the gap.", "Doping only moves the Fermi level in the static crystal's bands, which is crude at 10²¹ per cm³. Phonon drag and polarons are left out, and whether the crystal can be so doped or so heated isn't calculated.", "The remaining notes are on the crystal's structure and ground state.", "The gap in r²SCAN+rVV10 is typically 20 to 30% too narrow, by our tests."], "caution": "Some of these results are doubtful; see the notes after them.", "structure": {"cell": {"a": 4.993, "b": 9.501, "c": 13.363, "beta": 95.75}, "sites": [["Li", "8f", 0.2081, 0.2536, 0.3196], ["Li", "8f", 0.2087, 0.0616, 0.8168], ["Te", "8f", 0.2428, 0.4032, 0.9137], ["O", "8f", 0.1321, 0.4054, 0.6076], ["O", "8f", 0.1789, 0.053, 0.6687], ["O", "8f", 0.1824, 0.2449, 0.1712]], "relaxed_in": "r²SCAN+rVV10", "starting_structure": "a calculated one from the Materials Project"}, "values": {"net_doping_per_cm3": [1e+18, 1e+19, 1e+20, 1e+21], "seebeck_coefficient_microvolt_per_K": {"300 K": [-626, -427, -230, -52], "600 K": [-682, -484, -286, -91], "900 K": [-715, -517, -319, -123]}, "seebeck_coefficient_with_scattering_by_density_of_states_microvolt_per_K": {"300 K": [-614, -416, -219, -37], "600 K": [-667, -468, -270, -71], "900 K": [-696, -497, -298, -99]}, "seebeck_coefficient_by_axis_microvolt_per_K": {"best conducting": {"300 K": [-627, -428, -231, -56], "600 K": [-686, -488, -290, -98], "900 K": [-718, -520, -321, -124]}, "second": {"300 K": [-625, -427, -229, -48], "600 K": [-677, -479, -280, -80], "900 K": [-709, -511, -312, -117]}, "third": {"300 K": [null, null, null, null], "600 K": [null, null, null, null], "900 K": [null, null, null, -288]}}, "conductivity_over_relaxation_time_1e18_per_ohm_m_s": {"300 K": [0.015, 0.15, 1.5, 12], "600 K": [0.013, 0.13, 1.3, 11], "900 K": [0.011, 0.11, 1.1, 9.3]}, "conductivity_over_relaxation_time_by_axis_1e18_per_ohm_m_s": {"best conducting": {"300 K": [0.022, 0.22, 2.2, 19], "600 K": [0.02, 0.2, 2.0, 17], "900 K": [0.017, 0.17, 1.7, 15]}, "second": {"300 K": [0.022, 0.22, 2.2, 18], "600 K": [0.019, 0.19, 1.8, 15], "900 K": [0.016, 0.16, 1.5, 13]}, "third": {"300 K": [null, null, null, null], "600 K": [null, null, null, null], "900 K": [null, null, null, 0.4]}}, "fermi_level_above_the_conduction_band_bottom_eV": {"300 K": [-0.13, -0.07, -0.01, 0.12], "600 K": [-0.31, -0.19, -0.07, 0.11], "900 K": [-0.5, -0.33, -0.14, 0.08]}, "conductivity_mass_in_electron_masses": {"300 K": [1.9, 1.9, 1.9, 2.3], "600 K": [2.2, 2.2, 2.2, 2.6], "900 K": [2.5, 2.5, 2.6, 3.0]}, "seebeck_mass_in_electron_masses": {"300 K": [2.8, 2.8, 2.7, 1.8], "600 K": [2.2, 2.2, 2.1, 1.6], "900 K": [1.9, 1.9, 1.8, 1.6]}, "highest_power_factor_over_relaxation_time_1e10_W_per_m_K2_s": {"300 K": 8.4, "600 K": 14, "900 K": 17}, "doping_at_that_power_factor_per_cm3": {"300 K": 2e+20, "600 K": 3e+20, "900 K": 5e+20}, "seebeck_coefficient_at_that_power_factor_microvolt_per_K": {"300 K": -171, "600 K": -180, "900 K": -187}, "gap_of_these_bands_eV": 4.74}, "ground_state": {"method": "r²SCAN+rVV10", "program": "dft", "energy_above_hull_meV_per_atom": 0, "magnetic_order": "none"}, "notes_on_the_results": {"notes": ["The bands are r²SCAN's, corrected by a fit to HSE06's own levels at 36 k-points. Near the edges the fit misses a point that is left out of it by about 8 meV, on average.", "The bands have a gap of 4.74 eV, against a gap of 3.91 eV in r²SCAN with spin–orbit coupling.", "The sums count the calculated bands' states within 1.2 eV of the band edges, with BoltzTraP2's limit on the Fermi function's argument (fd._FD_XMAX) set to 60. For the second set, our script finds the mean squared velocity at each energy in bins of 0.005 meV, on up to eight randomly shifted k-meshes.", "BoltzTraP2 interpolated the bands from 1,654 k-points that symmetry leaves distinct, and misses further points near the edges by about 1 meV. The crystal's lattice planes lie up to 13.3 Å apart, so each k-point near a band edge was put on a line of 16 across the zone, at right angles to those planes. As a check, the sums were repeated with lines of half as many, and with a Fourier series that is smoother from one line to the next, each time with other random shifts. That changes the given tables of Seebeck coefficients and conductivities by 1% or less, with a coefficient's size taken as at least 86 μV/K and at most 500. The values along an axis are null wherever it conducts under 2% as well as the best, since the fit's errors of a few meV can exceed the bands' own dispersion along it.", "The values without an axis are for grains of all orientations side by side. In so low a symmetry the axes are the conductivity's principal ones, which are found anew at each doping and temperature. It can conduct under 5% as well along the third as it does at best, so the coefficient there is of little use."]}, "run_times": {"this_property": ["r²SCAN single point (24 atoms, 30 k-points): 11 s on 4 vCPUs (AMD EPYC).", "r²SCAN single point (24 atoms, 147 k-points): 10 s on 16 vCPUs (AMD EPYC).", "r²SCAN single point with band energies, 2 runs (24 atoms, 30 k-points): 7 s (bands at 50 k-points) and 13 s (bands at 80 k-points) on 16 vCPUs (AMD EPYC).", "r²SCAN single point with band energies (24 atoms, 30 k-points, bands at 15 k-points): 12 s on 4 vCPUs (AMD EPYC).", "r²SCAN+SOC single point with band energies, 5 runs (24 atoms, 30 k-points): from 21 s (bands at 6 k-points) to 73 s (bands at 74 k-points) on 16 vCPUs (Intel Xeon), summing to 3.7 min.", "Gaussian-process model of a hybrid's correction to the bands, 3 runs: 1 s each on 4 vCPUs (AMD EPYC), summing to 3 s.", "HSE06+SOC single point with band energies, 2 runs (24 atoms, 12 k-points, light settings): 5.4 min (bands at 18 k-points) and 5.4 min (bands at 12 k-points) on 16 vCPUs (Intel Xeon).", "r²SCAN+SOC single point with band energies, 16 runs (24 atoms, 30 k-points): from 54 s (bands at 94 k-points) to 3.6 min (bands at 93 k-points) on 16 vCPUs (Intel Xeon), summing to 26 min.", "BoltzTraP2, band interpolation and Boltzmann transport, 3 runs (24 atoms, 16 bands): from 24 s (830 irreducible k-points) to 56 s (1,654 irreducible k-points) on 4 vCPUs (Intel Xeon), summing to 2.1 min.", "Together these used 11 vCPU-hours."]}}